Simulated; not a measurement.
{"step": "SiHBr2* → SiBr2* + H*", "face": "C54-TiSi₂(111)", "about": "Part of a network of reactions for the thermal atomic layer deposition of TiSi2 on itself. The slab was cut from the crystal at rev-vdW-DF2's lattice (a = 4.805, b = 8.267, c = 8.541 Å), and is 6.9 Å thick, with its lowest 42% of atoms held and Si outermost. In rev-vdW-DF2 it had the lowest surface energy of 26 endings of 9 low-index faces that aren't polar, each in its smallest cell, at chemical potentials midway between those of the film's equilibria with its two neighbouring solids. In rev-vdW-DF2's tests of this slab with Cl, CO and an adatom, a finer k-mesh than the energies' moved an energy of adsorption by up to 0.01 eV (1.1%), a wider cell (where the site was the same) by 0.006 eV (0.5%), and more held layers by 0.04 eV (3.5%), where the percentages are of those energies' mean size. The film is taken to be this form of the crystal, though it may grow in another, or be amorphous.", "method": "Plane-wave PAW DFT in our DFT code. rev-vdW-DF2 made the structures and vibrations, from starts that learned potentials proposed, and r²SCAN+rVV10, optB88-vdW and RPBE are single points on those structures. optB88-vdW is close kin to rev-vdW-DF2, so their agreement shows little, and RPBE has no dispersion, so it binds large fragments too weakly. A star marks what is adsorbed. Each fragment is alone in its cell on a clean face, where a film that grows is crowded and rough. Energies are electronic, with no zero-point energy unless they say so. The slab is Ti24Si48, with its lowest 30 atoms held, in a cell of 1.36 nm² by 22.5 Å, with a dipole correction. Its k-mesh is 2×2 shifted for structures and 3×3 for energies, which are extrapolated from a Gaussian smearing of 0.2 eV. Each energy had a search for lower electronic states. rev-vdW-DF2's also tested for a magnet, and the other methods have spin only where it found one. Wavenumbers are with the slab held still, so by the reduced mass the stretch of a bond to one of its atoms is too low, by up to about half where that atom is much the lighter. Reactants and products are each at their lowest found, and apart, from runs that aren't among those timed here. Atoms count as bonded within 1.22 times the sum of their covalent radii plus 0.1 Å, and hollows of different stacking aren't told apart.", "search": "The learned potential PET-MAD began 18 scans and 40 guesses with the bonds half made, and refined the lowest, which it also tried at 24 other places. Another learned potential climbed from 32 copies of the lowest tops. DFT tried 4 of the lowest paths, and a lower one may exist. Moves between sites and conformers are taken to be faster than the step. One calculator jumped between all these structures, which is the likely cause of any warning on its trajectory's energy.", "known_errors": ["Against 15 barriers of small molecules on Ru, Rh, Ir and NiAl, derived from measurements (three are those of functionals that match molecular beams, one of them RPBE), the mean absolute error was 0.41 eV (46% of the mean size) in rev-vdW-DF2, 0.50 (55%) in r²SCAN+rVV10, 0.35 (39%) in optB88-vdW and 0.16 (18%) in RPBE. On average rev-vdW-DF2 put the 7 from the gas 0.56 eV (77%) too low, the 5 splittings on the surface 0.29 eV (31%) too low and the 3 recombinations 0.28 eV (22%) too high. In rev-vdW-DF2, 29 differences between them of over 0.2 eV (0.87 on average) were 58% off, and 86% had the right sign. So rev-vdW-DF2 missed our pass mark (0.2 eV and 25%, with differences under 50% off and 85% right in sign). RPBE met it. Trends between faces are barely tested. No measured case had a halogen, a precursor or a large ligand, or was on Mo or a silicide.", "A random 162 steps were searched again on PET-MAD alone, about three times as hard and from another seed. In rev-vdW-DF2 its top was over 0.1 eV lower (about 14% of a typical barrier) in 24, and that much higher in 11. Only 10 of the lower ones were converged saddles that lead to the products, and those were at most 0.5 eV lower.", "As a test of the program alone, VASP made r²SCAN+rVV10 single points on the same structures for 1099 steps of smaller fragments without spin. Its barriers differed from our DFT code's by a mean 0.004 eV (0.6% of their mean size), and by at most 0.03."], "outcome": "The top is a saddle that was converged on DFT's forces, with a negative curvature along its mode. DFT relaxations from its two sides gave the structures before and after it. Those could stop at 0.05 eV/Å, so either may be a shelf and no true minimum.", "top_above_the_reactants_eV": {"rev-vdW-DF2": 0.25, "r²SCAN+rVV10": 0.25, "optB88-vdW": 0.27, "RPBE": 0.16, "range": "0.11 eV, 47% of their mean size (0.02 eV without RPBE)"}, "reaction_energy_eV": {"rev-vdW-DF2": -0.11, "r²SCAN+rVV10": -0.14, "optB88-vdW": -0.07, "RPBE": -0.06, "range": "0.08 eV, of values near zero (0.07 eV without RPBE)", "signs": "agree"}, "rates": {"about": "By transition-state theory, at kT/h over the highest in free energy of the top and the two sides, with no tunnelling, diffusion or count of equivalent paths. Where two fragments meet, a constant is per site, and is to be multiplied by both coverages. The adsorbate's atoms vibrate harmonically on a rigid slab, with imaginary modes and those under 50 cm⁻¹ raised to that, which understates the entropy of what is loosely bound.", "°C": [200, 300, 400], "forward": {"rev-vdW-DF2_zero_point_change_to_the_top_eV": -0.05, "rev-vdW-DF2_prefactor_over_the_top_at_300_°C_per_s": "3.3e+12", "log10_rate_constant_per_s": {"rev-vdW-DF2": [10.3, 10.7, 11.0], "r²SCAN+rVV10": [10.4, 10.8, 11.1], "optB88-vdW": [10.1, 10.5, 10.9], "RPBE": [11.3, 11.5, 11.7], "range": [1.2, 1.0, 0.8], "range_without_RPBE": [0.3, 0.3, 0.2]}}, "backward": {"rev-vdW-DF2_zero_point_change_to_the_top_eV": -0.02, "rev-vdW-DF2_prefactor_over_the_top_at_300_°C_per_s": "4.7e+12", "log10_rate_constant_per_s": {"rev-vdW-DF2": [9.0, 9.7, 10.2], "r²SCAN+rVV10": [8.7, 9.5, 10.0], "optB88-vdW": [9.2, 9.9, 10.3], "RPBE": [10.4, 10.9, 11.2], "range": [1.7, 1.4, 1.2], "range_without_RPBE": [0.5, 0.4, 0.3]}}}, "in_rev-vdW-DF2": {"apart": {"SiHBr2*": "Si to 1 Si and 1 Ti", "SiBr2*": "Si to 2 Si and 1 Ti", "H*": "H to 1 Si and 1 Ti"}, "along_the_path": {"before": {"eV_against_the_top_on_the_structures_mesh": -0.06, "parting_Si2–H3_Å": 1.66, "bonded": "Si to 1 Si and 1 Ti; H to 1 Si"}, "top": {"eV_against_the_top_on_the_structures_mesh": 0.0, "parting_Si2–H3_Å": 2.33, "bonded": "Si to 2 Si and 1 Ti; H to 1 Si"}, "after": {"eV_against_the_top_on_the_structures_mesh": 0.0, "parting_Si2–H3_Å": 2.46, "bonded": "Si to 2 Si and 1 Ti; H to 1 Si"}}, "at_the_top": {"bonds_to_the_slab_Å": {"Si2–Ti(s)": [2.46], "Si2–Si(s)": [2.72, 2.72], "H3–Si(s)": [1.55]}, "own_bonds_Å": {"Br1–Si2": 2.27, "Si2–Br4": 2.26}, "bader_charge_e": -0.81, "bader_charges_e": {"Br1": -0.63, "Si2": 1.06, "H3": -0.61, "Br4": -0.63}, "work_function_eV": {"clean": 4.68, "with_it": 4.93}, "d_band_centre_of_the_bonded_atoms_when_clean_eV": 1.13, "largest_move_of_a_slab_atom_Å": 0.36, "wavenumbers_cm-1": "36i 26 38 68 82 83 149 369 384 419 547 1797", "structure_Å": "Br1 0.00 0.00 2.83; Si2 1.44 -1.06 1.44; H3 2.86 0.76 1.76; Br4 2.53 -2.48 2.83; Ti(s) 1.40 -0.92 -1.01; Si(s) 2.72 1.01 0.23; Si(s) -0.24 -2.63 0.00"}}, "run_times": ["a search for a fragment's poses with the learned potential PET-MAD (76 atoms): 380 s on 16 vCPUs (AMD EPYC).", "a search for a step's saddles with the learned potential PET-MAD (76 atoms): 345 s on 16 vCPUs (AMD EPYC).", "rev-vdW-DF2 search for a saddle and its ends in our DFT code, with the learned potential PET-MAD choosing the steps, 2 runs (76 atoms): 304 to 542 s each on 16 vCPUs (AMD EPYC).", "rev-vdW-DF2 relaxation of a slab in our DFT code (72 atoms): 25 s on 16 vCPUs (AMD EPYC).", "rev-vdW-DF2 single point on a slab in our DFT code, with a search for lower electronic states, 3 runs (72 to 76 atoms): 15 to 276 s each on 16 vCPUs (AMD EPYC).", "r²SCAN+rVV10 single point on a slab in our DFT code, with a search for lower electronic states, 2 runs (72 to 76 atoms): 68 to 182 s each on 16 vCPUs (AMD EPYC).", "optB88-vdW single point on a slab in our DFT code, with a search for lower electronic states, 2 runs (72 to 76 atoms): 23 to 37 s each on 16 vCPUs (AMD EPYC).", "RPBE single point on a slab in our DFT code, with a search for lower electronic states, 2 runs (72 to 76 atoms): 31 to 35 s each on 16 vCPUs (AMD EPYC).", "searches for saddles and their ends with a learned potential, and not DFT (76 atoms): 14 s on one shared H100.", "rev-vdW-DF2 force constants of an adsorbate by finite differences in our DFT code (76 atoms): 347 s on 16 vCPUs (AMD EPYC)."]}